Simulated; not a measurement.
{"formula": "V6O5F19", "space_group": "P1", "property": "refractive index and optical absorption", "method": {"name": "r²SCAN+U+rVV10 by independent particles, moved to HSE06's gap, without excitons, local fields, phonons or spin–orbit coupling", "program": "dft", "known_error": "We have no test on magnets, and in our tests on 54 other crystals with direct gaps over 1.2 eV, it missed the refractive index measured below the gap by 3% on average."}, "notes": ["In a magnet one shift for all transitions is crude, and those within an ion's own shell, which colour many such crystals, are missing. Local fields would lower the index and the absorption most for light polarised perpendicular to its layers. In our tests on four layered semiconductors, that index less the one within the layers was 0.2 to 0.6 too high, so a large birefringence may be half the real one, and a small one many times too small or of the wrong sign.", "The onsets share the error of HSE06's gap. In our tests on seven magnetic oxides of Ti or V, HSE06's gap was 0.9 to 2.2 eV wider than the measured one.", "The remaining notes are on the crystal's structure and ground state.", "In our tests on five chlorides and bromides, the gap in r²SCAN with a U was up to 1.5 eV too narrow. We have tested no fluoride, whose gap may be several eV too narrow.", "r²SCAN+U+rVV10 can choose the wrong magnetic order, or give one to a crystal that really has none.", "A U can give moments to a compound with one d electron that really has none, as it does the metal SrVO₃, and VO₂, whose ions really pair."], "caution": "Some of these results are doubtful; see the notes after them.", "structure": {"cell": {"a": 5.477, "b": 5.464, "c": 12.217, "alpha": 77.1, "beta": 89.86, "gamma": 88.96}, "sites": [["V", "1a", 0, 0, 0], ["V", "1a", 0.0299, 0.3085, 0.3331], ["V", "1a", 0.1571, 0.6742, 0.6663], ["V", "1a", 0.5028, 0.5509, 1.0001], ["V", "1a", 0.556, 0.8343, 0.3331], ["V", "1a", 0.6602, 0.2251, 0.6664], ["O", "1a", 0.2908, 0.7566, 1.0003], ["O", "1a", 0.3695, 0.4688, 0.6661], ["O", "1a", 0.7915, 0.7995, -0.0003], ["O", "1a", 0.8242, 0.1064, 0.3331], ["O", "1a", 0.8688, 0.4257, 0.6664], ["F", "1a", 0.0749, 0.6221, 0.8071], ["F", "1a", 0.0814, 0.292, 0.4748], ["F", "1a", 0.0833, 0.9566, 0.1405], ["F", "1a", 0.3226, 0.9464, 0.6666], ["F", "1a", 0.3278, 0.6027, 0.3331], ["F", "1a", 0.3371, 0.2788, 1.0001], ["F", "1a", 0.3067, 0.0958, 0.3335], ["F", "1a", 0.5765, 0.1296, 0.8067], ["F", "1a", 0.5826, 0.7961, 0.4771], ["F", "1a", 0.5875, 0.4619, 0.1407], ["F", "1a", 0.5766, 0.2684, 0.526], ["F", "1a", 0.5816, 0.9409, 0.1892], ["F", "1a", 0.5848, 0.6027, 0.8593], ["F", "1a", 0.8194, 0.5916, 0.3329], ["F", "1a", 0.8275, 0.945, 0.6669], ["F", "1a", 0.8327, 0.2801, -0.0004], ["F", "1a", 1.0734, 0.7644, 0.5256], ["F", "1a", 1.0818, 0.4327, 0.1914], ["F", "1a", 1.0839, 0.0959, 0.8598]], "relaxed_in": "r²SCAN+U+rVV10 (U = 1 eV on V)", "starting_structure": "a calculated one from the Materials Project"}, "values": {"refractive_index_at_long_wavelengths": 1.84, "electronic_permittivity": 3.4, "refractive_index_at_589_nm": 1.89, "refractive_index_at_589_nm_by_polarisation": {"at 40° from a": 1.84, "perpendicular to the ab plane": 1.9, "at 39° from b": 1.93}, "birefringence_at_long_wavelengths": 0.084, "birefringence_at_589_nm": 0.093, "abbe_number": 27, "onset_of_direct_absorption_at_1_per_μm_eV": 4.03, "onset_above_band_gap_eV": 0.47, "onset_of_direct_absorption_at_10_per_μm_eV": 4.09, "direct_absorption_at_589_nm_per_μm": 0, "efficiency_of_an_ideal_solar_cell_0.5_μm_thick_by_direct_absorption_percent": 0.1}, "ground_state": {"method": "r²SCAN+U+rVV10", "program": "dft", "energy_above_hull_meV_per_atom": 15, "magnetic_order": "antiferromagnetic"}, "notes_on_the_results": {"notes": ["Every transition is moved up by 1.76 eV, which makes the least direct gap 3.58 eV, as in HSE06. The band gap in HSE06 is 3.56 eV, and without phonons nothing is absorbed between the two.", "The transition across r²SCAN+U+rVV10's least direct gap is forbidden or nearly so: its Kane energy 2|p|²/m is under 0.01 eV. The first transition at that point whose mean Kane energy is 1 eV or more lies 2.45 eV higher.", "Direct absorption that is under 1 per μm, but can still matter in a thick piece, begins at the least direct gap of 3.58 eV.", "Some polarisation reaches 1 per μm at 4.00 eV, but from 4.37 to 4.70 eV none does, and only at 5.46 eV do they all. The first polarisation lies at 33° from a and the last at 23° from b, 45° apart. In between, the strongest absorption falls back to 0.00 per μm, at 4.63 eV.", "Up to 11 eV, the mean ε₂, smoothed by 0.1 eV, has 5 peaks, of which the lowest in energy and the most prominent are 0.76 at 4.1 eV, 8.9 at 6.7 eV, 3.7 at 7.9 eV and 3.6 at 10.4 eV.", "A weaker band lies below the main absorption, and the onset at 1 per μm may be either's.", "The remaining notes are on the crystal's structure and ground state.", "The crystal's relaxation moved far from the starting structure."]}, "run_times": {"this_property": ["HSE06 single point with band energies (60 atoms, 12 k-points, bands at 6 k-points, spin-polarised): 2.4 min on 32 vCPUs (AMD EPYC).", "r²SCAN+U+rVV10 single point with independent-particle optics (60 atoms, 64 k-points, 462 bands, k·p interpolation between the k-points, spin-polarised): 9.1 min on 16 vCPUs (AMD EPYC).", "r²SCAN+U+rVV10 single point with independent-particle optics (60 atoms, 64 k-points, 1 k-point for the optics, 141 empty bands, spin-polarised): 15 min on 16 vCPUs (AMD EPYC).", "Together these used 7.7 vCPU-hours."]}}